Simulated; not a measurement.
{"material": "an amorphous solid of 5.0% Ga, 10.0% Ge, 85.0% Se by atoms", "nominal_atomic_percent": {"Ga": 5.0, "Ge": 10.0, "Se": 85.0}, "how_its_cells_were_made": "A learned potential (a NEP) cooled 6 melts of about 100 atoms (starting temperature 1200 K) at 0.7 K/ps, under 0.3 GPa, and another, PET-MAD, annealed them. VASP, in r²SCAN+rVV10 without spin, then relaxed each glass's atoms and volume at 0 K. The melts were cooled under a load, which was chosen to bring six trial glasses near their measured densities. So fast a quench leaves more disorder than a real glass has, and the composition may really crystallise or unmix.", "cell": "Number 3 of 6. One cell's values scatter about the glass's.", "atoms_in_the_cell": {"Ga": 4, "Ge": 10, "Se": 83}, "structure": {"method": "A learned potential's quench, last relaxed in r²SCAN+rVV10 by our DFT code.", "cubic_cell_side_angstrom": 14.424, "positions_angstrom": {"Ga": [[12.33, 13.53, 9.98], [13.15, 1.54, 12.47], [1.59, 0.21, 10.15], [14.07, 12.44, 12.28]], "Ge": [[9.38, 3.28, 6.47], [3.33, 2.48, 7.73], [2.18, 7.69, 2.37], [11.42, 10.23, 11.11], [5.82, 8.83, 8.63], [2.64, 13.83, 6.02], [7.55, 10.39, 4.12], [5.01, 1.24, 10.76], [7.76, 9.89, 11.34], [1.01, 4.66, 3.75]], "Se": [[12.82, 6.97, 11.61], [8.09, 8.63, 9.34], [1.38, 13.47, 13.6], [6.22, 10.29, 14.32], [9.5, 3.49, 1.96], [4.4, 7.56, 1.5], [2.63, 6.94, 8.41], [0.45, 6.35, 5.35], [0.4, 11.07, 6.7], [1.7, 8.69, 9.8], [5.52, 8.54, 6.28], [12.69, 2.69, 0.09], [6.45, 11.76, 10.68], [1.33, 6.88, 13.07], [12.03, 13.82, 12.39], [3.41, 0.39, 2.29], [0.04, 1.88, 1.49], [6.96, 3.32, 8.78], [8.4, 1.22, 5.8], [11.9, 6.02, 7.75], [4.49, 0.76, 6.6], [13.05, 4.28, 6.65], [3.84, 3.19, 9.95], [2.65, 11.66, 7.06], [14.19, 13.19, 3.83], [11.51, 2.68, 5.73], [6.36, 2.55, 3.33], [1.04, 1.81, 8.25], [9.5, 2.46, 12.25], [12.06, 8.9, 1.37], [6.5, 4.83, 11.7], [3.42, 3.88, 13.74], [5.38, 10.57, 5.11], [11.99, 8.83, 5.17], [4.65, 10.47, 9.89], [6.52, 8.51, 12.82], [1.77, 4.74, 12.26], [0.97, 5.78, 1.67], [9.2, 3.95, 8.75], [7.74, 8.24, 3.02], [4.22, 11.35, 13.69], [8.89, 1.03, 13.99], [13.36, 10.19, 12.49], [3.22, 3.81, 4.22], [7.09, 14.17, 13.18], [8.23, 4.88, 5.1], [12.07, 1.21, 8.9], [12.87, 7.72, 3.25], [0.5, 0.42, 6.33], [12.78, 2.82, 10.5], [1.18, 1.12, 12.42], [9.42, 14.08, 7.35], [9.58, 10.88, 12.5], [13.79, 2.93, 3.46], [4.81, 6.71, 9.21], [11.07, 7.94, 10.4], [0.25, 12.69, 9.89], [2.82, 11.13, 1.14], [3.07, 13.06, 3.8], [10.61, 7.26, 6.21], [2.27, 7.78, 4.75], [7.99, 12.28, 7.19], [2.74, 8.31, 11.82], [3.77, 13.78, 10.11], [3.59, 4.48, 6.43], [8.73, 13.8, 2.96], [10.94, 14.06, 2.38], [9.16, 10.72, 5.85], [5.78, 7.05, 3.36], [9.87, 5.26, 3.48], [7.96, 11.71, 2.17], [5.15, 5.43, 13.56], [10.58, 7.5, 0.21], [7.23, 3.8, 1.53], [5.76, 0.53, 2.26], [0.2, 10.88, 4.39], [12.02, 13.69, 4.48], [8.64, 4.62, 12.66], [1.17, 9.46, 1.06], [11.88, 5.92, 13.53], [7.03, 1.06, 9.52], [5.3, 1.27, 13.16], [11.31, 11.54, 9.13]]}}, "density": {"method": "The volume that VASP's r²SCAN+rVV10 gave after the learned potential's quench.", "known_error": "It was about 4% under the measured density in 32 chalcogenide glasses and films.", "g_per_cm3": 4.18}, "thermal_conductivity": {"method": "Calculated by the harmonic theory of Allen and Feldman, in r²SCAN+rVV10 without spin, by our plane-wave PAW DFT code. That relaxed the cell's atoms again at its volume, to 0.003 eV/Å, and found its force constants by perturbation theory, at 420 eV and Γ. They were interpolated to 4×4×4 wavevectors, with the long-ranged forces of the Born charges. A mode's diffusivity sums its couplings to the others by the heat flux, and we gave that sum's delta function a Gaussian's standard deviation of 0.38 meV, which is four spacings of the lower half of the modes. The modes have Bose–Einstein statistics, and the structure is frozen at every temperature. Anharmonicity, the long free paths of sound waves, any electrons' heat and a film's interfaces are left out.", "known_error": "It usually reads low, and it failed its check on changes. For about 35 chalcogenide glasses and films at room temperature, it gave a median of about 0.75 of the measured value, and 0.6 to 1.15 for eight in ten. Most bulk selenides read about 0.7, as did Ge₂Sb₂Te₅, the best-measured film, while one laboratory's films and two Te-rich glasses mostly read high. It followed the changes among bulk Ge–Ga–Se glasses, but among like tellurides it did worse than assuming none. Other temperatures are unchecked, and many such glasses soften or crystallise below 600 K.", "at_300_k_w_per_m_k": 0.126, "along_x_y_and_z_at_300_k_w_per_m_k": [0.135, 0.112, 0.132], "by_temperature_w_per_m_k": {"100 K": 0.116, "150 K": 0.122, "200 K": 0.124, "250 K": 0.125, "300 K": 0.126, "400 K": 0.127, "500 K": 0.127, "600 K": 0.128}}, "dielectric_response": {"method": "Perturbation theory in r²SCAN+rVV10 by our DFT code, on one shifted k-point, with the ions' part from the harmonic modes at Γ. One soft mode can dominate that part in a cell.", "known_error": "These weren't checked against measurements, and defect levels in a quenched cell's gap can inflate them. In 99 chalcogenide cells the electronic constant was a median 6% above that of a method in VASP, and the static one 9%.", "electronic_dielectric_constant": 6.6, "static_dielectric_constant": 8.8, "mean_born_charges_e": {"Ga": 2.23, "Ge": 2.33, "Se": -0.39}}, "run_times": ["r²SCAN+rVV10 relaxation, perturbation theory with a field and Allen–Feldman sums in our DFT code (97 atoms): 3,832 s on 16 vCPUs (AMD EPYC)."]}